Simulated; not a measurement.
{"formula": "AgScO2", "space_group": "R-3m", "property": "surface energy and band edges", "of": {"face": "(0 1 -1 2)", "termination": "O, with AgSc at 0.59 Å beneath it as cut"}, "method": {"name": "r²SCAN on a slab, with HSE06 for the band edges that are marked so", "program": "dft", "known_error": "In our tests on ten faces, ionisation energies were on average 0.4 eV off in HSE06 and 0.8 in r²SCAN, and up to 1.1 and 1.7 too low (MgO), and seven faces' affinities 0.3 and 0.4 eV off on average, and up to 0.9 and 1.2; the surface energy is untested."}, "notes": ["The band edges are the crystal's own, and leave out the face's states in the gap.", "The cut breaks 9.6 Sc–O (2.11 Å) bonds per nm², for the two new faces together.", "The slab is bare and stoichiometric. A learned potential (PET-OMat) chose its cut and starting positions, from which r²SCAN relaxed it, with its middle held. A reconstruction may have been missed.", "The remaining notes are on the crystal's structure and ground state.", "r²SCAN puts Cu's and Ag's filled d levels too high, so such a compound's gap is typically 0.8 to 1.5 eV too narrow, and can close."], "values": {"surface_energy_J_per_m2": 0.85, "ionisation_energy_eV": 5.56, "electron_affinity_eV": 3.04, "ionisation_energy_hse06_eV": 6.14, "electron_affinity_hse06_eV": 2.63, "gap_at_face_eV": 2.38, "filled_surface_states_above_valence_top_eV": 0.13, "tensile_surface_stress_averaged_over_directions_N_per_m": 0.2, "outer_atoms_move_out_from_slab_middle_A": {"O": -0.12}}, "structure": {"cell": {"a": 3.204, "c": 18.604}, "sites": [["Ag", "3a", 0, 0, 0], ["Sc", "3b", 0, 0, 0.5], ["O", "6c", 0, 0, 0.1116]], "relaxed_in": "r²SCAN", "starting_structure": "a calculated one from the Materials Project", "slab": {"atoms": 32, "thickness_A": 21.3, "surface_cell": {"a": 3.2, "b": 6.47, "gamma": 90.0}}}, "ground_state": {"method": "r²SCAN", "program": "dft", "energy_above_hull_meV_per_atom": 0, "magnetic_order": "none"}, "run_times": {"this_property": ["The learned potential PET-OMat, first guess at the structure, which DFT may not use (4 atoms): 8 s on 4 vCPUs (Intel Xeon).", "The learned potential PET-OMat, screening and relaxations of candidate slabs, 3 runs (at most 128 atoms): from 20 s (1 face) to 1.8 min (12 faces) on 16 vCPUs, summing to 3.9 min.", "r²SCAN relaxation in a fixed cell, 6 runs (cell with vacuum): from 9 s (32 atoms, 15 k-points, 3 steps) to 43 s (80 atoms, 9 k-points, 4 steps) on 16 vCPUs (AMD EPYC), summing to 2.0 min.", "r²SCAN single point, 7 runs: from 8 s (4 atoms, 240 k-points) to 32 s (28 atoms, 16 k-points, cell with vacuum) on 4 vCPUs (AMD EPYC), summing to 2.0 min.", "r²SCAN single point, 5 runs (cell with vacuum): from 12 s (56 atoms, 4 k-points) to 45 s (80 atoms, 12 k-points) on 16 vCPUs (AMD EPYC), summing to 1.8 min.", "r²SCAN single point with band energies, 3 runs (cell with vacuum): from 27 s (32 atoms, 28 k-points, bands at 28 k-points) to 74 s (80 atoms, 12 k-points, bands at 20 k-points) on 16 vCPUs (AMD EPYC), summing to 2.5 min.", "r²SCAN single point with band energies (4 atoms, 196 k-points, bands at 1 k-point): 5 s on 4 vCPUs (AMD EPYC).", "HSE06 single point with band energies, 2 runs (4 atoms, 196 k-points): 8 s (bands at 1 k-point) and 11 s (bands at 2 k-points) on 16 vCPUs (AMD EPYC).", "HSE06 single point, 3 runs (cell with vacuum): from 2.1 min (24 atoms, 8 k-points) to 76 min (56 atoms, 4 k-points) on 16 vCPUs (AMD EPYC), summing to 81 min.", "Together these used 24 vCPU-hours.", "These runs were for 3 cuts of its faces together."]}}